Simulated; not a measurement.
{"formula": "Y5Bi4Se", "space_group": "I4/m", "property": "orbital make-up of the electronic states", "method": {"name": "r²SCAN+rVV10, with Löwdin's projections of the states", "program": "our DFT code", "known_error": "In our tests on 61 crystals, our DFT code and VASP agreed within 0.05 eV on a centre and 1 point on a share nine times in ten, but another choice of orbitals often changes a share by 10 to 60% of itself, and typically moves a centre by 0.1 eV, or by 0.3 for an early metal's d and 0.7 for a metal's p."}, "notes": ["Our DFT code projects the states on free atoms' orbitals, made orthogonal by Löwdin's method, and our own script averages over energy, so counts and shares are approximate.", "A shell's centre is the mean energy of the middle 80% of its filled states, over all its element's atoms, and its marks are the means around their 10% and 90% points. Its count includes its share of the bonds, so a formally empty shell has one too.", "Energies are from the Fermi level, and states are counted down to −17 eV. A shell may have gaps between its marks, so its centre is a mean and needn't be a level. Weight in a distant band can pull a mark far out, and the centre too.", "Densities of states are of both spins, and are converged to about 5%, except beside narrow peaks and in dips. Those at the Fermi level are averaged over about 0.1 eV, so beside a steep edge they take in its tail.", "The rest of the states lies in shells that aren't named, such as most elements' outer s, or in no orbital, as between the atoms. Most metals' empty p shells aren't projected on, so their neighbours' counts and shares take in part of that weight.", "The d shell of Y is wide enough to take in part of the neighbours' states, so its weight in the filled states and at the Fermi level can be too high.", "These states are calculated without spin–orbit coupling, which would split Bi 6p and Se 4p."], "values": {"filled_shells": {"Y 4d": {"electrons_per_atom": 2.0, "centre_eV": null, "lower_mark_eV": null, "upper_mark_eV": -1.0}, "Bi 6s": {"electrons_per_atom": 1.6, "centre_eV": -11.35, "lower_mark_eV": -11.8, "upper_mark_eV": -10.8}, "Bi 6p": {"electrons_per_atom": 3.9, "centre_eV": -2.8, "lower_mark_eV": -4.3, "upper_mark_eV": -1.6}, "Se 4p": {"electrons_per_atom": 4.7, "centre_eV": -4.71, "lower_mark_eV": -5.2, "upper_mark_eV": -3.3}}, "states_at_the_fermi_level_per_eV_per_atom": 0.23, "mean_states_per_eV_per_atom_in_ranges_from_the_fermi_level": {"−1.5 to 0 eV": 0.16, "−0.3 to 0 eV": 0.18, "0 to 0.3 eV": 0.29, "0 to 1.5 eV": 0.58}, "shares_at_the_fermi_level_percent": {"Y 4d": 81, "Bi 6p": 13, "Se 4p": 1, "the rest": 4}, "states_at_the_fermi_level_per_eV_per_atom_of_its_element": {"Y 4d": 0.37, "Bi 6s": 0.002, "Bi 6p": 0.074, "Se 4p": 0.032}}, "structure": {"cell": {"a": 9.78, "c": 6.205}, "sites": [["Y", "2a", 0, 0, 0], ["Y", "8h", 0.209, 0.4007, 0], ["Bi", "8h", 0.0962, 0.699, 0], ["Se", "2b", 0, 0, 0.5]], "relaxed_in": "r²SCAN+rVV10", "starting_structure": "a calculated one from the Alexandria database"}, "ground_state": {"method": "r²SCAN+rVV10", "program": "our DFT code", "energy_above_hull_meV_per_atom": 9, "magnetic_order": "none"}, "notes_on_the_results": {"notes": ["Part of Y 4d lies far down, among the s bands, which pull its lower mark down to −8.7 eV, and can pull its centre too, which comes out at −3.04 eV, so neither is given as a value.", "Within 1.5 eV of the Fermi level the density of states, per eV and atom and averaged over about 0.1 eV, is highest (1.04) at the upper end of that range. Within 1.5 eV of the Fermi level it is lowest (0.087) at −0.85 eV."]}, "run_times": {"this_property": ["Our DFT code, r²SCAN+rVV10 single point with density of states (10 atoms, 7×7×7 k-mesh, 13×13×13 k-mesh for the density of states): 50 s on 16 vCPUs (AMD EPYC)."]}}